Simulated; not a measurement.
{"material": "amorphous SiO₂/largely crystalline HfO₂ with an oxide layer of 75% Cs and 25% Ga", "family": "dipole layers between amorphous silica and largely crystalline hafnia", "design": {"dopant": "Ga", "codopant": "Cs", "share": 75}, "added_cations_1e14_per_cm2": {"Cs": 5.44, "Ga": 1.81}, "method": "Learned potentials made this structure. NEP89 quenched the two films, and PET-MAD relaxed them, and then, with every mass set to 25 u, melted the middle of the stack at 5000 K, held it at 3200 K for 4.5 ps, cooled it to 1400 K in 9 ps and then to 100 K, and relaxed it. r²SCAN at 500 eV (PAW, Γ point, dipole correction) then relaxed it for up to 12 steps, towards 0.12 eV/Å. Atoms tagged 0 stayed where the potentials put them, and those tagged 2 moved as one body. The undoped stacks' and crystalline oxides' values were calculated beforehand in the DFT code, with the same PAW files. A threshold shift is the vacuum step of a blank, which is the same stack with a layer of HfO₂, less this stack's.", "check_against_measurements": "This method missed its check: for six elements, differences between mean shifts were 0.32 V off, where 0.25 was allowed and predicting no change gives 0.44. That supports a large change's direction, and not its size. The other quantities are unchecked. No measured shift was compared for Cs. No measured shift was compared for Ga.", "limits": "There is no silicon channel, gate metal or fixed charge, and the layer was put at the interface by hand. The potentials have no explicit long-range electrostatics. PET-MAD's energies favour large dipoles more than r²SCAN's do, so it probably exaggerates differences between layers. The slab's free faces can set its gap. The melt's height is fixed by an assumed volume for each oxide, which the added thickness mostly repeats.", "note": "This is one small glass. Its step scatters from glass to glass by 0.6 to 1.2 V, depending on the layer, so only the mean of many is a prediction. A state's shares are as the DFT code divides it among the atoms, and another division would give other shares.", "zero_of_the_shifts": "The blank only adds HfO₂ to HfO₂, which should shift nothing, yet its vacuum step lies 0.26 ± 0.05 V from that of the stack with no layer, for an unknown cause. So the zero of these shifts is unsure by about that much, and those from the blank were mostly more negative than the measured ones.", "threshold_shift_of_all_cells_V": {"mean": -1.679, "standard_error": 0.126, "cells": 123, "mean_from_the_stack_with_no_layer": -1.419}, "r2SCAN": {"vacuum_step_hafnia_less_silica_eV": 0.926, "slab_gap_eV": 2.69, "highest_filled_state_shares": {"O": 0.96, "Si": 0.0, "Hf": 0.03, "Cs": 0.01, "Ga": 0.0}, "lowest_empty_state_shares": {"O": 0.62, "Si": 0.31, "Hf": 0.0, "Cs": 0.06, "Ga": 0.0}, "threshold_shift_V": -2.566, "largest_force_left_eV_per_angstrom": 0.104, "dopants": {"Cs": {"effective_coordination_number": 5.5, "oxygen_bond_angstrom": 3.118, "share_of_its_oxygens_on_Si": 0.48, "share_of_its_oxygens_on_Hf": 0.57}, "Ga": {"effective_coordination_number": 3.96, "oxygen_bond_angstrom": 1.863, "share_of_its_oxygens_on_Si": 0.14, "share_of_its_oxygens_on_Hf": 0.86}}, "Si_O_Si_bridges": 45, "oxygens_on_one_Si": 5, "O_O_bonds": 0}, "HSE06_on_that_structure": {"vacuum_step_hafnia_less_silica_eV": 0.85, "slab_gap_eV": 3.615}, "structure_from_the_learned_potentials": {"cell_angstrom": [10.5, 10.5, 30.0], "elements": "O O Si O Si O Si O O O O Si O Si O O Si O O O O O O Si O O O O Si O O O Si Si Si O O Si O O Si O Si O O Si Si O O Si O Si Si O Si Si O O O O O O O O O O O Si O O Si Si O O Hf Hf O O O Hf Hf O O O O Hf Hf O Hf O Hf Hf O O O O O O O Hf Hf O O O O O O O O O Hf Hf O O O Hf Hf O O Hf O Hf O O O O Hf O Hf Hf O Hf Hf O O O O O Hf O Hf O O O O O Cs O Cs O Cs Ga Cs O O Cs Cs Ga", "tags": "00001100111011010101000000110000100001011011001110101111010001100100101011122122111212212221211121221111211112211212122221222111222112221212122111111111111111", "positions_angstrom": [[2.664, 7.051, 7.44], [5.564, 3.476, 7.911], [6.219, 0.589, 6.941], [2.446, 10.055, 8.851], [4.304, 5.002, 12.786], [6.774, 10.337, 10.249], [6.163, 3.412, 6.411], [1.375, 8.033, 5.407], [7.118, 10.101, 12.943], [6.777, 6.893, 10.086], [0.52, 6.23, 11.84], [8.824, 4.387, 7.229], [5.094, 6.091, 11.887], [5.425, 2.567, 11.403], [7.292, 1.156, 8.053], [0.819, 4.755, 9.726], [5.41, 6.345, 5.917], [4.124, 7.188, 9.736], [6.736, 7.254, 5.608], [0.328, 9.926, 10.052], [0.376, 8.959, 7.658], [8.032, 5.595, 7.909], [9.531, 3.603, 8.469], [0.558, 3.048, 8.491], [3.46, 4.846, 8.49], [6.916, 9.828, 6.207], [5.235, 3.58, 12.694], [6.854, 2.439, 10.59], [0.179, 8.973, 6.06], [4.008, 6.889, 5.223], [3.392, 2.081, 8.511], [5.607, 4.732, 5.593], [1.23, 5.137, 12.866], [7.649, 8.38, 6.399], [3.836, 6.4, 8.367], [9.908, 4.815, 6.088], [5.872, 1.86, 5.944], [10.493, 0.914, 9.637], [5.21, 6.528, 7.516], [1.321, 7.53, 9.728], [2.823, 5.956, 15.182], [7.77, 8.082, 8.009], [5.355, 7.256, 10.799], [9.371, 6.756, 9.84], [9.162, 8.438, 5.761], [3.307, 0.58, 7.889], [7.992, 6.812, 8.992], [0.365, 3.891, 13.274], [1.574, 6.16, 14.122], [0.934, 4.253, 5.983], [4.205, 5.639, 14.273], [4.21, 3.451, 8.775], [7.404, 1.187, 9.667], [5.09, 1.018, 11.845], [1.228, 8.954, 9.028], [6.115, 10.129, 11.748], [0.987, 2.714, 5.361], [2.775, 4.681, 12.324], [1.383, 4.032, 7.512], [1.86, 5.415, 5.349], [4.829, 0.07, 7.637], [0.894, 2.195, 9.935], [8.995, 1.214, 9.934], [2.594, 0.757, 6.434], [7.766, 3.491, 6.429], [2.511, 4.644, 16.017], [0.278, 0.039, 5.554], [2.464, 6.873, 5.82], [5.286, 8.713, 11.532], [0.528, 1.597, 7.743], [0.396, 6.181, 10.203], [1.073, 1.298, 6.213], [0.133, 6.861, 21.058], [2.953, 7.33, 15.999], [8.246, 4.928, 20.729], [2.52, 8.718, 24.356], [1.05, 8.722, 22.963], [3.884, 9.359, 18.233], [9.02, 8.73, 22.755], [2.522, 1.717, 24.356], [0.466, 8.698, 20.219], [5.257, 10.316, 21.148], [5.096, 7.072, 21.196], [1.374, 10.47, 24.777], [4.061, 6.832, 18.92], [2.521, 5.215, 24.354], [10.438, 3.468, 23.24], [5.121, 3.44, 21.131], [7.775, 5.22, 24.34], [3.819, 6.967, 24.726], [5.184, 6.969, 23.25], [6.057, 1.722, 20.734], [3.818, 10.468, 24.731], [3.552, 2.069, 16.723], [6.562, 5.268, 19.463], [1.256, 3.522, 18.388], [9.021, 1.719, 22.758], [6.744, 0.434, 16.501], [1.053, 5.217, 22.957], [5.182, 10.469, 23.253], [0.83, 5.073, 19.717], [0.027, 0.052, 21.084], [7.745, 0.37, 20.778], [5.992, 1.196, 18.854], [3.767, 8.723, 22.77], [7.684, 2.94, 20.564], [2.57, 4.908, 20.467], [8.933, 8.778, 19.656], [6.535, 3.389, 16.616], [6.296, 8.72, 22.957], [5.185, 3.468, 23.25], [4.437, 5.325, 20.304], [9.096, 1.106, 18.575], [6.298, 1.717, 22.964], [2.434, 8.428, 20.287], [10.44, 6.969, 23.239], [4.349, 8.684, 20.064], [9.071, 6.972, 24.708], [6.628, 10.467, 24.775], [7.773, 8.72, 24.342], [9.024, 5.221, 22.755], [7.476, 8.825, 21.096], [1.374, 3.469, 24.777], [9.07, 10.472, 24.719], [3.77, 1.716, 22.77], [0.883, 8.982, 18.297], [7.808, 7.119, 18.6], [6.884, 6.282, 17.03], [7.776, 1.718, 24.346], [10.436, 10.472, 23.243], [3.818, 3.464, 24.726], [7.673, 10.224, 18.212], [9.352, 1.646, 20.479], [6.298, 5.22, 22.956], [6.629, 3.472, 24.771], [1.377, 6.966, 24.772], [9.158, 5.542, 19.066], [9.069, 3.47, 24.711], [2.53, 7.835, 17.948], [3.77, 5.215, 22.77], [5.466, 1.831, 17.091], [1.052, 1.72, 22.961], [6.63, 6.971, 24.77], [7.764, 6.894, 20.932], [10.115, 3.606, 20.938], [1.251, 6.33, 18.299], [5.668, 8.387, 15.419], [6.468, 8.701, 19.284], [9.353, 8.153, 13.524], [4.447, 4.139, 18.363], [0.952, 0.814, 16.912], [2.854, 3.638, 17.51], [2.185, 1.738, 12.734], [4.444, 3.308, 10.365], [8.216, 8.598, 17.229], [10.005, 4.872, 16.277], [7.972, 2.245, 14.162], [6.068, 4.809, 17.687]]}, "structure_after_r2SCAN": {"cell_angstrom": [10.5, 10.5, 30.0], "elements": "O O Si O Si O Si O O O O Si O Si O O Si O O O O O O Si O O O O Si O O O Si Si Si O O Si O O Si O Si O O Si Si O O Si O Si Si O Si Si O O O O O O O O O O O Si O O Si Si O O Hf Hf O O O Hf Hf O O O O Hf Hf O Hf O Hf Hf O O O O O O O Hf Hf O O O O O O O O O Hf Hf O O O Hf Hf O O Hf O Hf O O O O Hf O Hf Hf O Hf Hf O O O O O Hf O Hf O O O O O Cs O Cs O Cs Ga Cs O O Cs Cs Ga", "tags": "00001100111011010101000000110000100001011011001110101111010001100100101011122122111212212221211121221111211112211212122221222111222112221212122111111111111111", "positions_angstrom": [[2.664, 7.051, 7.44], [5.564, 3.476, 7.911], [6.219, 0.589, 6.941], [2.446, 10.055, 8.851], [4.406, 4.917, 12.717], [6.794, 10.274, 10.237], [6.163, 3.412, 6.411], [1.375, 8.033, 5.407], [7.083, 10.134, 12.956], [6.796, 6.868, 10.049], [0.618, 6.168, 11.883], [8.824, 4.387, 7.229], [5.178, 5.998, 11.81], [5.409, 2.48, 11.365], [7.292, 1.156, 8.053], [0.82, 4.781, 9.692], [5.41, 6.345, 5.917], [4.137, 7.174, 9.734], [6.736, 7.254, 5.608], [0.336, 9.928, 10.078], [0.376, 8.959, 7.658], [8.032, 5.595, 7.909], [9.531, 3.603, 8.469], [0.558, 3.048, 8.491], [3.46, 4.846, 8.49], [6.916, 9.828, 6.207], [5.298, 3.484, 12.662], [6.847, 2.372, 10.575], [0.179, 8.973, 6.06], [4.008, 6.889, 5.223], [3.392, 2.081, 8.511], [5.607, 4.732, 5.593], [1.341, 5.039, 12.866], [7.649, 8.38, 6.399], [3.836, 6.4, 8.367], [9.908, 4.815, 6.088], [5.872, 1.86, 5.944], [10.513, 0.932, 9.754], [5.21, 6.528, 7.516], [1.335, 7.543, 9.746], [3.046, 5.702, 15.19], [7.77, 8.082, 8.009], [5.389, 7.216, 10.782], [9.401, 6.756, 9.84], [9.162, 8.438, 5.761], [3.307, 0.58, 7.889], [8.025, 6.813, 8.999], [0.499, 3.77, 13.257], [1.743, 5.948, 14.203], [0.934, 4.253, 5.983], [4.393, 5.498, 14.22], [4.21, 3.451, 8.775], [7.416, 1.131, 9.673], [5.034, 0.936, 11.757], [1.217, 8.966, 9.048], [6.112, 10.083, 11.74], [0.987, 2.714, 5.361], [2.872, 4.635, 12.274], [1.383, 4.032, 7.512], [1.86, 5.415, 5.349], [4.829, 0.07, 7.637], [0.902, 2.227, 9.938], [9.0, 1.205, 9.961], [2.594, 0.757, 6.434], [7.766, 3.491, 6.429], [2.868, 4.291, 15.928], [0.278, 0.039, 5.554], [2.464, 6.873, 5.82], [5.316, 8.651, 11.529], [0.528, 1.597, 7.743], [0.422, 6.186, 10.25], [1.073, 1.298, 6.213], [0.662, 6.45, 21.07], [3.261, 7.039, 16.039], [8.84, 4.601, 20.741], [3.075, 8.363, 24.37], [1.605, 8.366, 22.976], [4.296, 9.02, 18.257], [9.576, 8.374, 22.769], [3.077, 1.361, 24.369], [0.968, 8.309, 20.337], [5.848, 9.932, 21.148], [5.672, 6.75, 21.195], [1.93, 10.114, 24.79], [4.663, 6.488, 18.896], [3.076, 4.859, 24.367], [10.993, 3.112, 23.254], [5.685, 3.106, 21.123], [8.33, 4.864, 24.354], [4.374, 6.612, 24.74], [5.739, 6.613, 23.264], [6.619, 1.391, 20.75], [4.373, 10.112, 24.745], [4.18, 1.825, 16.546], [7.14, 4.928, 19.437], [1.904, 3.051, 18.426], [9.576, 1.363, 22.772], [7.317, 0.155, 16.541], [1.608, 4.862, 22.971], [5.737, 10.113, 23.266], [1.437, 4.615, 19.715], [0.584, -0.284, 21.101], [8.289, 0.012, 20.691], [6.51, 0.937, 18.856], [4.322, 8.367, 22.784], [8.246, 2.607, 20.61], [3.185, 4.564, 20.44], [9.459, 8.44, 19.71], [7.193, 3.121, 16.577], [6.852, 8.364, 22.97], [5.74, 3.112, 23.263], [5.055, 4.991, 20.301], [9.683, 0.808, 18.598], [6.854, 1.361, 22.977], [2.95, 7.956, 20.295], [10.995, 6.613, 23.252], [4.86, 8.346, 20.063], [9.627, 6.616, 24.722], [7.183, 10.111, 24.788], [8.329, 8.364, 24.355], [9.58, 4.865, 22.769], [7.943, 8.478, 21.109], [1.929, 3.113, 24.79], [9.625, 10.116, 24.732], [4.326, 1.36, 22.783], [1.309, 8.454, 18.392], [8.411, 6.813, 18.626], [7.534, 5.987, 16.996], [8.331, 1.362, 24.36], [10.991, 10.116, 23.257], [4.374, 3.109, 24.739], [8.224, 9.945, 18.283], [9.908, 1.301, 20.517], [6.854, 4.864, 22.969], [7.184, 3.117, 24.785], [1.932, 6.61, 24.785], [9.741, 5.195, 19.069], [9.624, 3.115, 24.725], [2.983, 7.388, 18.051], [4.326, 4.859, 22.783], [6.081, 1.599, 17.072], [1.608, 1.364, 22.975], [7.185, 6.615, 24.783], [8.306, 6.555, 20.903], [10.699, 3.25, 20.937], [1.844, 5.768, 18.206], [5.94, 8.165, 15.671], [6.998, 8.36, 19.254], [9.551, 7.887, 14.521], [5.037, 3.816, 18.26], [1.755, 0.35, 17.268], [3.421, 3.35, 17.444], [2.743, 1.908, 13.891], [4.481, 3.304, 10.344], [8.791, 8.338, 17.264], [10.33, 4.13, 16.406], [8.287, 2.206, 13.819], [6.671, 4.532, 17.652]]}, "run_times": ["melt and quench of 2 cells with the learned potential PET-MAD, 64 runs (158 atoms): 3,193 to 6,081 s each on 4 vCPUs (AMD EPYC).", "r²SCAN relaxation, 125 runs (158 atoms): 126 to 1,366 s each on 16 vCPUs (AMD EPYC, Intel Xeon).", "HSE06 single point, 4 runs (158 atoms): 643 to 978 s each on 16 vCPUs (AMD EPYC, Intel Xeon)."]}